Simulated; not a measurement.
{"material": "amorphous Si₀.₈Ta₀.₂O₂.₁ on GaN", "family": "amorphous insulators on GaN and silicon carbide", "design": {"channel": "GaN", "host": "Si", "guest": "Ta", "share": 0.2, "nitrogen": 0}, "what": "band alignment of amorphous Si₀.₈Ta₀.₂O₂.₁ on GaN(0001)", "method": "The line-up is the mean of 10 stacks in r²SCAN, and the insulator's edges are the median of 6 vibrating cells in dielectric-dependent PBE0. All were quenched with the learned potential PET-MAD. The channel's edges are HSE06's, with spin–orbit coupling. The code is our DFT code, but for the channel's lattice and spin–orbit shift and the permittivity, which are VASP's. The interfaces are abrupt, with no interlayer. A stack has a gap if r²SCAN gives it over 0.3 eV at its one k-point. The others are averaged in, and the barriers are unsound if they are the majority. The optical permittivity is from r²SCAN in VASP.", "check_against_measurements": {"summary": "Barriers for holes were compared with 18 photoemission values from three groups, mostly of simple oxides on GaN. A change of insulator within one group's values was 0.63 eV off, against 1.03 eV for predicting no change, but among the metal oxides alone it was hardly better than predicting no change. Barriers for electrons failed the same check (1.6 eV off, no better than no change), and oxynitrides, the interface's own dipole and the other properties are unchecked.", "properties": {"barrier for holes": {"bar": "missed, with an error in a change of 0.63 eV, where 0.5 was allowed and predicting no change gives 1.03", "least_change_taken_as_resolved": "0.65 eV"}}, "failed": {"barrier for electrons": "an error in a change of 1.63 eV, against a bar of 0.50 and 1.60 for predicting no change"}}, "known_limit": "Against 12 measured cases on GaN and SiC, ten of this method's conduction edges were within about 0.8 eV, as often high as low. MgO's was about 3 eV too low, and that of an oxide of Al and Ti 1.5 eV too high. So a change in the barrier for electrons between insulators was no better than predicting none.", "caveats": ["By our own rule, a cell is partly crystallised if its cations' strongest Bragg peak is over half a perfect crystal's. Glassy ones have 0.15 to 0.4 of it, and some lie between.", "The hybrid's gaps of these glasses can miss those of real films by about 2 eV either way. Silica's is 9.9 eV against a measured 8.9 (Afanas'ev and Stesmans, 2000), and MgO's barriers on GaN are 2.3 eV for holes and 0.1 for electrons, against a measured 1.2 and 2.8 (Supardan and colleagues, 2019)."], "against_photoemission": "This very pair wasn't compared. In the check's SiO₂ on GaN, the barrier for holes is within 0.1 eV of the median of 2 series of measurements (whose values span 1.2 eV). This design may miss by another amount.", "percent_of_stacks_with_a_gap": 100.0, "channel_gap_ev": 3.154, "values": {"electron_barrier_ev": 2.882, "hole_barrier_ev": 2.208, "insulator_gap_ev": 8.244, "density_g_cm3": 3.264, "optical_permittivity": 2.46}, "standard_errors_of_sampling": {"electron_barrier_ev": 0.181, "hole_barrier_ev": 0.194, "insulator_gap_ev": 0.117, "density_g_cm3": 0.043, "optical_permittivity": 0.027}, "partly_crystallised_but_counted_with_the_rest": {"stacks": "0 of 10", "cells_of_the_glass": "0 of 6"}, "definitions": "The barrier for holes is the channel's valence edge less the insulator's, and that for electrons is the insulator's conduction edge less the channel's. By our own rule, the glass's valence edge passes over one filled level for every 20 anions, which in oxides usually puts it 0.2 to 0.7 eV under the highest, and with nitrogen can put it further. Its conduction edge passes over up to as many empty levels that are spread over fewer than ten atoms.", "run_times": ["r²SCAN and HSE06 on the channel's crystal in our DFT code (4 atoms): 11 s on 16 vCPUs (Intel Xeon).", "melt, quench and vibrations of the glass with PET-MAD, 6 runs (124 atoms): 1,035 to 2,204 s each on 4 vCPUs (AMD EPYC, Intel Xeon).", "r²SCAN relaxation of the glass in our DFT code, 6 runs (124 atoms): 179 to 843 s each on 16 vCPUs (AMD EPYC).", "levels of the glass in our DFT code, once with HSE06 and twice with dielectric-dependent PBE0, 6 runs (124 atoms): 319 to 1,192 s each on 16 vCPUs (AMD EPYC, Intel Xeon).", "melt and quench of the insulator on the channel with PET-MAD, 10 runs (301 atoms): 680 to 3,142 s each on 16 vCPUs (AMD EPYC, Intel Xeon).", "r²SCAN relaxation of the stack in our DFT code, 10 runs (391 atoms): 357 to 990 s each on 16 vCPUs (AMD EPYC, Intel Xeon)."]}